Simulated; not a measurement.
{"formula": "BeZnGe2As4", "space_group": "I-4", "property": "second-order optical susceptibility", "method": {"name": "r²SCAN perturbation theory to third order, for the electrons at low frequency with the ions held", "program": "The DFT code, with our own scripts for the figures over directions", "known_error": "In our tests on CdTe, ZnGeP₂, GaAs and ZnO, whose gaps in r²SCAN are under 1.5 eV, the largest entries were 1.2, 1.2, 1.35 and 3.2 times those measured with infrared light (ZnO's by Zu et al., arXiv:2304.14532), and a smaller entry was far rougher."}, "notes": ["The response has local fields but no excitons, and keeps r²SCAN's own gap, which is about 0.9 eV on its k-mesh, though a mesh can miss the band edges.", "d is half of χ⁽²⁾, in Voigt's notation with x, y and z along a, b and c. Symmetry, and Kleinman's at low frequency, gives the entries that aren't listed, and all change sign in the inverted crystal.", "A powder's d is Kurtz and Perry's root mean square over orientations, which ignores phase matching. The largest d is a size, without its sign."], "structure": {"cell": {"a": 5.53, "c": 11.049}, "sites": [["Be", "2a", 0, 0, 0], ["Zn", "2c", 0, 0.5, 0.25], ["Ge", "2b", 0, 0, 0.5], ["Ge", "2d", 0, 0.5, 0.75], ["As", "8g", 0.2363, 0.2369, 0.12]], "relaxed_in": "r²SCAN", "starting_structure": "a calculated one from the Open Quantum Materials Database"}, "values": {"powder_d_pm_per_V": 87.4, "largest_d_with_pump_and_harmonic_polarised_alike_pm_per_V": 119, "light_polarised_for_that_d": "at θ = 55° from z and φ = −41° from x", "d_pm_per_V": {"d14": 103, "d31": -13.5}, "refractive_indices_for_light_polarised": {"across c": 3.474, "along c": 3.507}, "miller_ratio_pm_per_V": 0.063}, "ground_state": {"method": "r²SCAN", "program": "dft", "energy_above_hull_meV_per_atom": 9, "magnetic_order": "none"}, "notes_on_the_results": {"notes": ["Miller's ratio is the powder's d over the cube of the mean linear susceptibility. The run bounds its own numerical error at 0.15 pm/V in an entry of d.", "The remaining notes are on the crystal's structure and ground state.", "At its size, the gap in r²SCAN is typically 20 to 40% too narrow, by our tests, and can be under half the real one."]}, "run_times": {"this_property": ["r²SCAN DFPT Raman tensors and χ⁽²⁾ with their ground state (8 atoms, 4×4×4 k-mesh, 10×10×10 k-mesh for the density and further k-points of its own for the field's response): 10 min on 16 vCPUs (AMD EPYC)."]}}